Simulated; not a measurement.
{"formula": "C13H12ClN3O4", "space_group": "C2/c", "property": "spin–orbit splittings at the band edges", "method": {"name": "r²SCAN with spin–orbit coupling", "program": "dft", "known_error": "In our tests on 11 semiconductors with no atom heavier than tellurium, r²SCAN's split-off energies were typically 5% under the measured ones (in Carrier and Wei, arXiv:cond-mat/0403409), while its gaps are usually too narrow, and its spin splittings have had only one test against measurement (Sakano et al., arXiv:1205.3005)."}, "notes": ["The bands, and so the gap, were made self-consistent with spin–orbit coupling, with no atom moved.", "The crystal has an inversion, which with time reversal keeps every level twofold, so no band's spins are split.", "Coordinates of k are in the reciprocal axes of the conventional cell."], "caution": "The crystal's structure or ground state is in some doubt; see the notes after the results.", "structure": {"cell": {"a": 14.938, "b": 13.266, "c": 6.441, "beta": 101.27}, "sites": [["C", "4e", 0, 0.1649, 0.25], ["C", "8f", 0.0826, 0.0058, 0.2858], ["C", "8f", 0.0829, 0.1136, 0.2845], ["C", "8f", 0.1635, 0.0484, 0.8218], ["C", "8f", 0.1687, 0.1631, 0.3178], ["C", "8f", 0.2469, 0.0024, 0.356], ["C", "8f", 0.2483, 0.1101, 0.3511], ["H", "4e", 0, 0.2469, 0.25], ["H", "4e", 0, 0.8811, 0.25], ["H", "8f", 0.1136, 0.4895, 0.0772], ["H", "8f", 0.1618, 0.13, 0.8226], ["H", "8f", 0.1694, 0.2449, 0.3172], ["H", "8f", 0.1714, 0.378, 0.0704], ["H", "8f", 0.1863, 0.352, 0.625], ["O", "8f", 0.0213, 0.3933, 0.5817], ["O", "8f", 0.0776, 0.2672, 0.8353], ["N", "4e", 0, 0.9578, 0.25], ["N", "8f", 0.1734, 0.4517, 0.1085], ["Cl", "4e", 0, 0.669, 0.25]], "relaxed_in": "r²SCAN+rVV10", "starting_structure": "a measured one from the Crystallography Open Database"}, "values": {"r²SCAN_gap_without_the_coupling_eV": 1.9, "r²SCAN_gap_with_the_coupling_eV": 1.9, "valence_top_at": "Γ", "conduction_bottom_at": "near k = (0.58, 0.08, 0)", "valence_spin_splitting_meV": 0, "valence_spin_splitting_coefficient_α_eV_Å": 0, "conduction_spin_splitting_meV": 0, "conduction_spin_splitting_coefficient_α_eV_Å": 0}, "ground_state": {"method": "r²SCAN+rVV10", "program": "dft", "energy_above_hull_meV_per_atom": 426, "magnetic_order": "none"}, "notes_on_the_results": {"notes": ["Without the coupling, the valence edge at Γ has three levels within 290 meV. With it, the second pair of levels there lies 162 meV lower than the first, and the third 290 meV lower. The closest fit to one threefold level has a split-off energy of under 1 meV. That doesn't count as a value, since unrelated levels can fit so small an energy by chance.", "Without the coupling, the conduction edge isn't a threefold level that lies clear of the other bands, so it gets no split-off energy.", "The remaining notes are on the crystal's structure and ground state.", "Its volume ends 6% smaller than in the measured structure from which it began. The calculation leaves out thermal and zero-point expansion.", "In our tests on crystals of molecules, so narrow a gap in r²SCAN+rVV10 was typically 25 to 40% narrower than HSE06's, which may itself be too narrow."]}, "run_times": {"this_property": ["r²SCAN single point, 2 runs (66 atoms): 12 s (75 k-points) and 13 s (16 k-points) on 16 vCPUs.", "r²SCAN single point with band energies, 2 runs (66 atoms, 16 k-points): 36 s (bands at 42 k-points) and 48 s (bands at 69 k-points) on 16 vCPUs (Intel Xeon).", "r²SCAN+SOC single point with band energies (66 atoms, 16 k-points, with a search for the band edges over many further k-points): 24 s on 16 vCPUs (Intel Xeon).", "Together these used 35 vCPU-minutes."]}}